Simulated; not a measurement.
{"formula": "CaMn2O2(PO4)2", "space_group": "Fddd", "property": "altermagnetism and spin splitting", "method": {"name": "r²SCAN+U (U = 1.7 eV on Mn)", "program": "dft", "known_error": "Its classing of a given order agreed with a second analysis for all 137 antiferromagnets in our tests, and r²SCAN overstated the largest splitting by 40% in the one metal that we set against photoemission (Yang et al., arXiv:2405.12575)."}, "notes": ["These values belong to the calculated collinear order, which may well not be the real one, and another order would have others.", "The remaining notes are on the crystal's structure and ground state.", "In our tests on oxides, the gap in r²SCAN with a U missed measured ones by 0.5 eV on average, and was about as often too wide as too narrow.", "r²SCAN+U can choose the wrong magnetic order, or give one to a crystal that really has none."], "values": {"is_altermagnet": true, "largest_spin_moment_within_a_sphere_μB": 2.28, "wave_type": "d", "mean_splitting_in_the_top_1_eV_of_filled_states_eV": 0.052, "mean_splitting_in_the_bottom_1_eV_of_empty_states_eV": 0.09, "largest_splitting_in_those_filled_states_eV": 0.243, "is_clearly_below_other_sorts_of_order": false, "best_other_order_less_best_altermagnet_meV_per_magnetic_atom": 0.2}, "structure": {"origin_choice": 2, "cell": {"a": 7.072, "b": 11.303, "c": 15.801}, "sites": [["Ca", "8a", 0.125, 0.125, 0.125], ["Mn", "16d", 0.5, 0.5, 0.5], ["P", "16g", 0.125, 0.125, 0.3351], ["O", "16g", 0.125, 0.125, 0.5401], ["O", "32h", 0.0481, 0.3667, 0.5265], ["O", "32h", 0.1133, 0.015, 0.8576]], "relaxed_in": "r²SCAN+U (U = 1.7 eV on Mn)", "starting_structure": "a calculated one from the Materials Project"}, "ground_state": {"method": "r²SCAN+U", "program": "dft", "energy_above_hull_meV_per_atom": 90, "magnetic_order": "antiferromagnetic"}, "notes_on_the_results": {"notes": ["In the calculated order, spins are opposed in all of the Mn–Mn pairs at 3.33 Å and in all at 4.33 Å. The real crystal's pattern can be another.", "It is an altermagnet, of d-wave type. No translation or inversion takes one spin's atoms to the other's, but a twofold rotation does. So the two spins' bands are split, with a sign that changes across two surfaces through Γ. Of the orders that were searched, the best that isn't an altermagnet lies within 1 meV per Mn of it, which is too close to rank. An order that alternates from cell to cell is no altermagnet. For each of the 4 distinct ways to double the cell, the one that is most like this order was also run, with no atom moved from this order's own relaxed structure. The lowest of those, which alternates across the (001) planes, lies within 1 meV per Mn of it, which is too close to rank. The energy that is given for the best other order counts the lowest of the doubled cells too.", "The splittings leave out spin–orbit coupling, and are between each band and the same band of the other spin at its k-point. A mean splitting is over a mesh of 251 k-points that is skewed to keep off the planes where symmetry allows no splitting. The largest splitting found in the top 1 eV of the filled states is 0.24 eV, between −1.24 and −1.00 eV from the valence top, at a point near k = (0.58, 0.38, 0.25). Bands are paired in order of energy, which understates a splitting where they cross. Here k is in the reciprocal axes of the conventional cell."]}, "run_times": {"this_property": ["r²SCAN+U single point with band energies (30 atoms, 135 k-points, bands at 125 k-points, spin-polarised): 49 s on 16 vCPUs (AMD EPYC).", "r²SCAN+U single point, 5 runs (spin-polarised): from 19 s (30 atoms, 96 k-points) to 87 s (60 atoms, 48 k-points) on 16 vCPUs (AMD EPYC), summing to 4.2 min.", "Together these used 80 vCPU-minutes."]}}